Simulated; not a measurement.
{"formula": "CrFeNi2", "space_group": "P4/mmm", "property": "optical response and colour of a metal", "method": {"name": "r²SCAN", "program": "dft", "known_error": "In our tests on 21 metals, its reflectance near 633 nm missed the measured one by 4 percentage points in the median, but by 19 to 28 in copper, TiN and AuAl₂, and in an earlier test by 38 in VN."}, "notes": ["The spectrum is that of independent particles, without local fields or spin–orbit coupling. The free electrons' damping isn't calculated, but taken as 0.1 eV. The transitions between bands are smeared by 0.1 eV, and their lifetimes, which would smooth peaks and dips, are left out.", "A reflectance is a flat surface's at normal incidence, and the colour is that of its mirror reflection in daylight. They and ε are means over polarisations. The film is free-standing and has that mean ε, and the sunlight is AM1.5G. The sphere is far smaller than the wavelength, and a value for a range is a mean over photon energy.", "These are the figures of the magnetic order that is given, and can change much with that order. The plasma energy and colour can be far off if the moments are false.", "The lowest plasmon is taken as the first energy at which ε₁ rises through zero with an ε₂ under 2, or under 5 if that zero is sharp. The strongest peak of energy loss can lie far higher. Over 8 eV ε₁ often grazes zero, so the plasmon can be many eV wide, and another zero could have counted. Its energy hasn't been tested against measurement.", "The remaining notes are on the crystal's structure and ground state.", "r²SCAN puts the magnetic metals Cr, Fe and Co too low in energy beside many of their compounds, so one that has been made can seem unstable, most of all where that element is among its competing phases.", "r²SCAN can give a metal moments that are too large, or that the real one lacks, and can choose the wrong order."], "values": {"unscreened_plasma_energy_of_free_electrons_eV": 3.36, "least_unscreened_plasma_energy_over_polarisations_eV": 3.27, "polarisation_of_plasmon_and_onset": "none, as they are those of the mean ε", "lowest_plasmon_eV": 11.52, "interband_onset_eV": null, "reflectance_percent": {"450 nm": 66, "550 nm": 69, "633 nm": 68, "650 nm": 68}, "permittivity_at_633_nm": {"ε1": -5.2, "ε2": 48}, "interband_ε2": {"0.5 eV": 44, "0.75 eV": 30, "1 eV": 41, "1.25 eV": 49, "1.5 eV": 50, "2 eV": 46, "3 eV": 19, "5 eV": 5.6}, "plasmonic_quality_−ε1/ε2_at_633_nm": 0.11, "colour_CIELAB": {"L*": 86, "a*": -1, "b*": 2, "C*": 2}, "sunlight_absorbed_by_an_opaque_piece_percent": 35, "daylight_through_a_10_nm_film_percent": 10, "width_of_hyperbolic_range_eV": 0.0, "absorption_of_a_small_sphere_in_water_um2_per_um3": {"400 to 700 nm": 8.9, "700 to 1350 nm": 2.2}, "mean_interband_ε2_from_800_to_2500_nm": 42}, "structure": {"cell": {"a": 3.591, "c": 3.542}, "sites": [["Cr", "1a", 0, 0, 0], ["Fe", "1c", 0.5, 0.5, 0], ["Ni", "2e", 0, 0.5, 0.5]], "relaxed_in": "r²SCAN", "starting_structure": "a calculated one from the Alexandria database"}, "ground_state": {"method": "r²SCAN", "program": "dft", "energy_above_hull_meV_per_atom": 83, "magnetic_order": "ferrimagnetic"}, "notes_on_the_results": {"notes": ["The free electrons' plasma energy is 3.36 eV (3.3 across c and 3.5 along c). The mean ε₁ first rises through zero at 0.41 eV, but with an ε₂ of 61 that is too damped to count as a plasmon. The lowest zero that is sharp, or has little loss, is the plasmon at 11.52 eV.", "Up to 8 eV, the mean ε₂ of the transitions between bands has local peaks of 44 at 0.5 eV, 55 at 1.7 eV and 5.4 at 6.6 eV. It is already over 1 at 0.3 eV, the lowest energy that is looked at, so no onset is given. A clear window, in which it stays under 1 just above the plasmon, is looked for only where the plasmon lies under 5 eV.", "The absorption of a small sphere of it in water has no strong, clear peak between 0.5 and 5 eV, but rises to 96 μm² per μm³ by 5 eV. The sphere's plasmon needs ε₁ near −3.5 and a small ε₂.", "From 1.77 eV to 1.94 eV, ε₁ is negative for one polarisation and positive for another. But to count as hyperbolic it has to be larger in size than ε₂ in both, and no such range is 0.05 eV wide. Within that stretch it comes nearest at 1.86 eV, where ε is −4.2 + 49i across c and 4.8 + 56i along c."]}, "run_times": {"this_property": ["r²SCAN single point with independent-particle optics (4 atoms, 4,394 k-points, 71 bands, k·p interpolation between the k-points, spin-polarised): 2.4 min on 4 vCPUs (AMD EPYC)."]}}